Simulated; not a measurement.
{"formula": "NiPd3Sn6", "space_group": "P2_1/c", "property": "Bader charges", "method": {"name": "r²SCAN, with Bader's analysis of the density", "program": "our DFT code", "known_error": "In our tests on over 100 crystals, our DFT code's and VASP's mean charges of an element differed by 0.01 e in the median, and by about 0.3 e at most, in perchlorates, where our DFT code's match a calculation with all the electrons."}, "notes": ["Sites are numbered by element in the order of the structure's list, and are given only where an element's atoms differ by 0.05 e or more.", "A Bader charge is not an oxidation state: in a salt it's usually smaller, and in an alloy it also counts how the atoms share the space.", "Our own script averages the atoms' charges, and gives any maximum of the density on a bond between two like atoms of a non-metal or metalloid to those atoms.", "Electrons between the atoms, as in an electride, count as an atom's unless the density has a maximum there.", "The values leave out spin–orbit coupling."], "values": {"mean_charges_e": {"Ni": -0.5, "Pd": -0.66, "Sn": 0.41}, "charges_of_unlike_sites_e": {"Pd1": -0.7, "Pd2": -0.64}, "mean_basin_volumes_Å3": {"Ni": 14.9, "Pd": 20.1, "Sn": 21.9}}, "structure": {"cell": {"a": 7.089, "b": 6.534, "c": 10.842, "beta": 124.56}, "sites": [["Ni", "2a", 0, 0, 0], ["Pd", "2d", 0.5, 0, 0.5], ["Pd", "4e", 0.2891, 0.1669, 0.763], ["Sn", "4e", 0.0749, 0.5214, 0.7546], ["Sn", "4e", 0.2436, 0.6698, 0.0912], ["Sn", "4e", 0.3877, 0.1421, 0.0672]], "relaxed_in": "r²SCAN", "starting_structure": "a calculated one from the Alexandria database"}, "ground_state": {"method": "r²SCAN", "program": "our DFT code", "energy_above_hull_meV_per_atom": 82, "magnetic_order": "none"}, "run_times": {"this_property": ["Our DFT code, r²SCAN single point with Bader charges (20 atoms, 200 k-points): 46 s on 16 vCPUs (Intel Xeon)."]}}